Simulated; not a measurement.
{"formula": "AgZnGa5", "space_group": "C2/c", "property": "electric field gradients and quadrupole couplings", "method": {"name": "r²SCAN", "program": "dft", "known_error": "In our tests on 74 crystals, 83 quadrupole couplings of various elements lay typically 10% from the measured ones, and within 25% four times in five, though small ones can be far off."}, "notes": ["The gradients are for atoms at rest. Vzz is the tensor's principal value of largest size. A coupling is the size of eQVzz/h, for the isotope's tabulated quadrupole moment Q (Stone, IAEA, INDC(NDS)-0833, 2021). A site's number counts its element's sites in the structure's order."], "caution": "Some of these results are doubtful; see the notes after them.", "values": {"sites": {"Ag": {"Vzz_1e21_V_per_m2": 1.36, "asymmetry": 0.21}, "Zn": {"Vzz_1e21_V_per_m2": 1.72, "asymmetry": 0.53, "isotope": "67Zn", "quadrupole_coupling_size_MHz": 5.07, "highest_NQR_line_MHz": 1.45}, "Ga1": {"Vzz_1e21_V_per_m2": 4.35, "asymmetry": 0.96, "Vzz_axis": "along c", "isotope": "69Ga", "quadrupole_coupling_size_MHz": 18.0, "highest_NQR_line_MHz": 10.3}, "Ga2": {"Vzz_1e21_V_per_m2": 3.78, "asymmetry": 0.47, "Vzz_axis": "at 84° to its shortest bond (to Ga)", "isotope": "69Ga", "quadrupole_coupling_size_MHz": 15.6, "highest_NQR_line_MHz": 8.11}, "Ga3": {"Vzz_1e21_V_per_m2": -2.56, "asymmetry": 0.98, "isotope": "69Ga", "quadrupole_coupling_size_MHz": 10.6, "highest_NQR_line_MHz": 6.07}}}, "structure": {"cell": {"a": 4.923, "b": 15.789, "c": 6.489, "beta": 89.98}, "sites": [["Ag", "4e", 0, 0.0794, 0.25], ["Zn", "4e", 0, 0.3154, 0.25], ["Ga", "4e", 0, 0.6415, 0.25], ["Ga", "8f", 0.0076, 0.2002, 0.9526], ["Ga", "8f", 0.2047, 0.4572, 0.0954]], "relaxed_in": "r²SCAN", "starting_structure": "a calculated one from the Alexandria database"}, "ground_state": {"method": "r²SCAN", "program": "dft", "energy_above_hull_meV_per_atom": 134, "magnetic_order": "none"}, "notes_on_the_results": {"notes": ["By Löwdin's projections, Ga1's p orbital along the axis of Vzz holds 0.56 electrons, and the two across it 0.63 each on average; Ga2's p orbital along the axis of Vzz holds 0.70 electrons, and the two across it 0.76 each on average; Ga3's p orbital along the axis of Vzz holds 0.75 electrons, and the two across it 0.64 each on average. These counts move charge from anions to cations, so they compare only between sites with like neighbours, and to about 0.03 electron. In our tests an imbalance of under 0.2 electron followed the gradient poorly.", "At Ag and Zn, a coarser mesh of k-points may change the gradient by up to a quarter, or by 0.04 × 10²¹ V/m² where it is small.", "Where the asymmetry is near 1, Vzz's sign and axis say little.", "The remaining notes are on the crystal's structure and ground state.", "Started from a learned potential's guess instead, DFT relaxes the crystal into another form, with space group C2/c and 18.26 Å³ per atom, which is 31 meV per atom lower, and which the energy above the hull doesn't count."]}, "run_times": {"this_property": ["r²SCAN single point with electric field gradients, 2 runs (14 atoms): 13 s (384 k-points) and 46 s (756 k-points) on 16 vCPUs.", "r²SCAN single point (14 atoms, 384 k-points): 17 s on 16 vCPUs (AMD EPYC).", "Together these used 20 vCPU-minutes."]}}